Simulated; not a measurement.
{"formula": "GdBiI6", "space_group": "C2", "property": "refractive index and optical absorption", "method": {"name": "r²SCAN+rVV10 by independent particles, moved to HSE06's gap, without excitons, local fields, phonons or spin–orbit coupling", "program": "dft", "known_error": "We have no test on magnets, and in our tests on 54 other crystals with direct gaps over 1.2 eV, it missed the refractive index measured below the gap by 3% on average."}, "notes": ["Spin–orbit coupling, which is left out, narrows the band gap by an estimated 0.55 eV, and may move the onsets by as much. A solar cell's efficiency could be far from this one.", "The onsets share the error of HSE06's gap. In our tests on 56 compounds of Tl, Pb or Bi, HSE06 without spin–orbit coupling missed the measured gap by 0.5 eV on average, and was usually too wide.", "Coordinates of k are in the reciprocal axes of the conventional cell.", "The remaining notes are on the crystal's structure and ground state.", "Without spin–orbit coupling, the gap in r²SCAN+rVV10 of a compound of Pb, Bi or Po can be far wider than the real one, as it is in PbTe and Bi₂Te₃.", "With spin–orbit coupling a gap in r²SCAN+rVV10 is usually too narrow, so it needn't be nearer the real one than the gap without.", "r²SCAN+rVV10 can choose the wrong magnetic order, or give one to a crystal that really has none."], "caution": "The crystal's structure or ground state is in some doubt; see the notes after the results.", "values": {"refractive_index_at_long_wavelengths": 2.24, "electronic_permittivity": 5.03, "refractive_index_at_589_nm": 2.37, "refractive_index_at_589_nm_by_polarisation": {"perpendicular to the ab plane": 2.33, "along a": 2.38, "along b": 2.38}, "birefringence_at_long_wavelengths": 0.039, "birefringence_at_589_nm": 0.051, "abbe_number": 14, "onset_of_direct_absorption_at_1_per_μm_eV": 3.71, "onset_above_band_gap_eV": 0.25, "onset_of_direct_absorption_at_10_per_μm_eV": 4.24, "direct_absorption_at_589_nm_per_μm": 0, "efficiency_of_an_ideal_solar_cell_0.5_μm_thick_by_direct_absorption_percent": 0.5}, "structure": {"cell": {"a": 7.568, "b": 13.101, "c": 7.423, "beta": 109.69}, "sites": [["Gd", "2a", 0, 0, 0], ["Bi", "2a", 0, 0.6667, 0], ["I", "4c", 0.2447, 0.8351, 0.2568], ["I", "4c", 0.246, 0.0012, 0.7473], ["I", "4c", 0.25, 0.1638, 0.2531]], "relaxed_in": "r²SCAN+rVV10", "starting_structure": "a calculated one from the Open Quantum Materials Database"}, "ground_state": {"method": "r²SCAN+rVV10", "program": "dft", "energy_above_hull_meV_per_atom": 4, "magnetic_order": "ferromagnetic", "kind_of_order_is_decided_in_this_method": false}, "notes_on_the_results": {"notes": ["Every transition is moved up by 1.04 eV, which makes the least direct gap 3.63 eV, as in HSE06. The band gap in HSE06 is 3.46 eV, and without phonons nothing is absorbed between the two.", "The transition across r²SCAN+rVV10's least direct gap, at the zone-boundary point k = (0, 1, 0), is weak: its Kane energy 2|p|²/m is 0.04 eV, as a mean over polarisations. That is summed over the 2 transitions within about 0.03 eV of the lowest. The first transition at that point whose mean Kane energy is 1 eV or more lies 0.74 eV higher.", "The polarisations' onsets lie close together: their spread, from where one reaches 1 per μm to where all do, is 0.02 eV.", "Up to 11 eV, the mean ε₂, smoothed by 0.1 eV, has peaks of 13 at 4.7 eV and 4.6 at 8.6 eV.", "In a magnet one shift for all transitions is crude, and those within an ion's own shell, which colour many such crystals, are missing. Local fields would lower the index and the absorption most for light polarised perpendicular to its layers. In our tests on four layered semiconductors, that index less the one within the layers was 0.2 to 0.6 too high, so a large birefringence may be half the real one, and a small one many times too small or of the wrong sign. If p, d or f levels of Bi and I form a band edge, spin–orbit coupling mixes them, which can brighten a weak or forbidden transition, though not one that parity forbids. r²SCAN+rVV10 misplaces the f levels of Gd, so the transitions from or to them are unreliable.", "The remaining notes are on the crystal's structure and ground state.", "The magnetic order is undecided, since the lowest states are too close to rank with confidence. The spins lie 7.4 Å or more apart and hardly couple, so they would be paramagnetic at all but the lowest temperatures."]}, "run_times": {"this_property": ["HSE06 single point with band energies (8 atoms, 3×3×3 k-mesh, bands at 9 k-points, spin-polarised): 1.9 min on 16 vCPUs (Intel Xeon).", "r²SCAN+rVV10 single point with independent-particle optics (8 atoms, 180 k-points, 141 bands, k·p interpolation between the k-points, spin-polarised): 99 s on 16 vCPUs (AMD EPYC).", "r²SCAN+rVV10 single point with independent-particle optics (8 atoms, 180 k-points, 1 k-point for the optics, 35 empty bands, spin-polarised): 1.8 min on 16 vCPUs (AMD EPYC).", "Together these used 85 vCPU-minutes."]}}